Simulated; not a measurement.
{"material": "amorphous Ta₀.₉Pr₀.₁O₂.₄ on GaN", "family": "amorphous insulators on GaN and silicon carbide", "design": {"channel": "GaN", "host": "Ta", "guest": "Pr", "share": 0.1, "nitrogen": 0}, "what": "one cell of amorphous Ta₀.₉Pr₀.₁O₂.₄", "formula": "Pr3Ta27O72", "method": "Quenched from the melt with the learned potential PET-MAD, which also gave the vibrations, and relaxed with its cell in r²SCAN (our DFT code). The gap with vibrations is from one snapshot, so its difference from the gap at rest is noisy. A gap is at Γ. It passes over one filled level for every 20 anions, and up to as many empty ones that are spread over fewer than ten atoms. The optical permittivity is from r²SCAN in VASP.", "check_against_measurements": {"summary": "Barriers for holes were compared with 18 photoemission values from three groups, mostly of simple oxides on GaN. A change of insulator within one group's values was 0.63 eV off, against 1.03 eV for predicting no change, but among the metal oxides alone it was hardly better than predicting no change. Barriers for electrons failed the same check (1.6 eV off, no better than no change), and oxynitrides, the interface's own dipole and the other properties are unchecked.", "properties": {"barrier for holes": {"bar": "missed, with an error in a change of 0.63 eV, where 0.5 was allowed and predicting no change gives 1.03", "least_change_taken_as_resolved": "0.65 eV"}}, "failed": {"barrier for electrons": "an error in a change of 1.63 eV, against a bar of 0.50 and 1.60 for predicting no change"}}, "known_limit": "Against 12 measured cases on GaN and SiC, ten of this method's conduction edges were within about 0.8 eV, as often high as low. MgO's was about 3 eV too low, and that of an oxide of Al and Ti 1.5 eV too high. So a change in the barrier for electrons between insulators was no better than predicting none. Where our DFT code holds a lanthanide's 4f shell in the core, it uses pslibrary's PAW files with an added f projector. That projector was set by agreement with VASP, so a repeat in VASP isn't wholly independent.", "caveats": ["The learned potential treated Pr as La. DFT has Pr with its 4f shell in the core, so the edges leave out any 4f levels.", "By our own rule, a cell is partly crystallised if its cations' strongest Bragg peak is over half a perfect crystal's. Glassy ones have 0.15 to 0.4 of it, and some lie between.", "The hybrid's gaps of these glasses can miss those of real films by about 2 eV either way. Silica's is 9.9 eV against a measured 8.9 (Afanas'ev and Stesmans, 2000), and MgO's barriers on GaN are 2.3 eV for holes and 0.1 for electrons, against a measured 1.2 and 2.8 (Supardan and colleagues, 2019)."], "quench_ps": 14.1, "partly_crystallised": false, "density_g_cm3": 6.608, "optical_permittivity_zz": 3.873, "gap_ev": {"r2scan": 3.925, "hse06": 4.964, "dielectric_dependent_pbe0": 5.806, "dielectric_dependent_pbe0_with_vibrations": 5.599}, "cations": {"Pr": {"anions_around": 6.333, "median_bond_angstrom": 2.445}, "Ta": {"anions_around": 5.556, "median_bond_angstrom": 1.942}}, "largest_force_left_ev_angstrom": 0.042, "structure_from_learned_potential": {"lattice_angstrom": [[11.791, 0.0, 0.0], [0.0, 11.791, 0.0], [0.0, 0.0, 11.791]], "sites_fractional": [["Pr", 0.6691, 0.7858, 0.1917], ["Ta", 0.0514, 0.3804, 0.924], ["O", 0.9922, 0.6449, 0.193], ["O", 0.5851, 0.6619, 0.897], ["Ta", 0.0216, 0.8067, 0.2476], ["O", 0.3496, 0.4433, 0.8418], ["O", 0.5252, 0.2702, 0.8747], ["Ta", 0.4045, 0.2079, 0.2955], ["O", 0.5979, 0.6252, 0.6327], ["O", 0.742, 0.5986, 0.4374], ["Pr", 0.347, 0.9116, 0.1745], ["O", 0.6337, 0.0649, 0.4578], ["O", 0.4801, 0.831, 0.7894], ["O", 0.9975, 0.8579, 0.6462], ["Ta", 0.4561, 0.7671, 0.9337], ["Ta", 0.8376, 0.9357, 0.7046], ["O", 0.6643, 0.3659, 0.3986], ["O", 0.1529, 0.4987, 0.9559], ["O", 0.9588, 0.4313, 0.0584], ["O", 0.9096, 0.6497, 0.9709], ["Ta", 0.6337, 0.5162, 0.5076], ["O", 0.3417, 0.1318, 0.148], ["O", 0.5917, 0.1885, 0.6537], ["O", 0.712, 0.02, 0.761], ["O", 0.2186, 0.7965, 0.5514], ["O", 0.2713, 0.141, 0.3719], ["O", 0.694, 0.4881, 0.8448], ["O", 0.7925, 0.2084, 0.4913], ["Ta", 0.6318, 0.2224, 0.5079], ["O", 0.1287, 0.1716, 0.2034], ["Ta", 0.9388, 0.1986, 0.553], ["Ta", 0.669, 0.1337, 0.1358], ["O", 0.6759, 0.3891, 0.6069], ["Ta", 0.632, 0.4966, 0.9968], ["Ta", 0.1193, 0.0987, 0.3471], ["O", 0.3276, 0.8787, 0.9637], ["O", 0.6896, 0.367, 0.0608], ["O", 0.1267, 0.3056, 0.8018], ["O", 0.1998, 0.7788, 0.2344], ["Ta", 0.8055, 0.3989, 0.7283], ["Ta", 0.9088, 0.8132, 0.9666], ["O", 0.4794, 0.4821, 0.0114], ["O", 0.9133, 0.341, 0.6245], ["O", 0.4984, 0.5222, 0.4317], ["Ta", 0.6965, 0.3739, 0.2391], ["O", 0.2681, 0.1498, 0.8903], ["O", 0.7824, 0.8733, 0.5712], ["O", 0.6742, 0.9932, 0.1912], ["O", 0.8082, 0.562, 0.684], ["O", 0.7694, 0.7754, 0.771], ["Ta", 0.3709, 0.29, 0.8603], ["O", 0.7703, 0.8329, 0.0289], ["Ta", 0.8923, 0.5599, 0.109], ["Ta", 0.6313, 0.1499, 0.8151], ["O", 0.6143, 0.8339, 0.375], ["O", 0.478, 0.6745, 0.2317], ["Ta", 0.3108, 0.5027, 0.9989], ["O", 0.1004, 0.2058, 0.6022], ["O", 0.4757, 0.9276, 0.5732], ["Ta", 0.4242, 0.5387, 0.2776], ["O", 0.362, 0.8497, 0.3745], ["O", 0.5686, 0.4692, 0.2197], ["O", 0.8149, 0.4761, 0.2358], ["O", 0.3312, 0.2533, 0.7082], ["O", 0.4622, 0.0277, 0.2978], ["O", 0.1687, 0.0156, 0.0344], ["O", 0.9875, 0.8577, 0.0975], ["Ta", 0.4079, 0.9566, 0.7101], ["O", 0.5525, 0.2208, 0.2024], ["Ta", 0.2403, 0.7474, 0.3919], ["O", 0.3731, 0.3571, 0.2827], ["O", 0.4815, 0.0629, 0.7971], ["O", 0.1154, 0.0265, 0.7756], ["O", 0.0669, 0.744, 0.4], ["O", 0.345, 0.655, 0.952], ["O", 0.9078, 0.9259, 0.8525], ["O", 0.1145, 0.0026, 0.4937], ["O", 0.512, 0.8311, 0.0657], ["O", 0.2994, 0.6043, 0.3792], ["O", 0.9985, 0.1866, 0.403], ["Ta", 0.1917, 0.1733, 0.7248], ["Ta", 0.529, 0.951, 0.4203], ["Pr", 0.8802, 0.7358, 0.4899], ["O", 0.7481, 0.2619, 0.7925], ["O", 0.6656, 0.1203, 0.9754], ["O", 0.0895, 0.8089, 0.9099], ["O", 0.3104, 0.5267, 0.155], ["O", 0.2819, 0.0462, 0.643], ["O", 0.0816, 0.9597, 0.28], ["O", 0.4879, 0.2254, 0.4338], ["Ta", 0.2092, 0.1716, 0.0606], ["Ta", 0.1838, 0.9252, 0.8968], ["O", 0.7231, 0.5998, 0.081], ["O", 0.9077, 0.0734, 0.6441], ["Ta", 0.1436, 0.9178, 0.6218], ["O", 0.0728, 0.2472, 0.0064], ["Ta", 0.6878, 0.6442, 0.7618], ["O", 0.2979, 0.3204, 0.014], ["O", 0.921, 0.4168, 0.8384], ["O", 0.2639, 0.8743, 0.7552], ["O", 0.8725, 0.8089, 0.3043], ["O", 0.7751, 0.2258, 0.2113]]}, "structure_after_r2scan": {"lattice_angstrom": [[11.742, -0.277, 0.01], [-0.277, 11.594, -0.102], [0.01, -0.102, 11.933]], "sites_fractional": [["Pr", 0.6677, 0.7857, 0.1902], ["Ta", 0.0489, 0.3755, 0.926], ["O", 0.0039, 0.6383, 0.1808], ["O", 0.5829, 0.6644, 0.8974], ["Ta", 0.0175, 0.8018, 0.2362], ["O", 0.3548, 0.444, 0.852], ["O", 0.533, 0.2796, 0.8776], ["Ta", 0.4096, 0.2035, 0.2943], ["O", 0.5996, 0.6218, 0.6412], ["O", 0.7428, 0.5981, 0.4455], ["Pr", 0.3439, 0.9225, 0.1625], ["O", 0.6221, 0.0624, 0.4597], ["O", 0.478, 0.8318, 0.7881], ["O", 0.9967, 0.8573, 0.642], ["Ta", 0.4575, 0.771, 0.9335], ["Ta", 0.8409, 0.9382, 0.7107], ["O", 0.6688, 0.3648, 0.4041], ["O", 0.1532, 0.4949, 0.9644], ["O", 0.9463, 0.4224, 0.0518], ["O", 0.9027, 0.6464, 0.9693], ["Ta", 0.6317, 0.514, 0.5142], ["O", 0.3436, 0.1321, 0.1445], ["O", 0.5869, 0.1827, 0.6561], ["O", 0.7128, 0.0196, 0.764], ["O", 0.2195, 0.7997, 0.5417], ["O", 0.274, 0.1292, 0.3644], ["O", 0.6981, 0.4917, 0.8452], ["O", 0.7904, 0.2039, 0.4954], ["Ta", 0.6281, 0.2183, 0.5121], ["O", 0.1322, 0.1784, 0.2052], ["Ta", 0.9389, 0.2036, 0.5512], ["Ta", 0.6745, 0.1369, 0.1322], ["O", 0.6757, 0.3876, 0.6105], ["Ta", 0.6325, 0.4911, 0.9967], ["Ta", 0.1159, 0.0999, 0.346], ["O", 0.3281, 0.8816, 0.9561], ["O", 0.6884, 0.366, 0.0645], ["O", 0.1289, 0.3033, 0.8056], ["O", 0.1965, 0.7904, 0.2302], ["Ta", 0.8109, 0.4046, 0.7253], ["Ta", 0.8972, 0.8132, 0.9553], ["O", 0.4803, 0.4848, 0.0237], ["O", 0.9165, 0.3507, 0.6181], ["O", 0.4964, 0.519, 0.4372], ["Ta", 0.6961, 0.3732, 0.2463], ["O", 0.2662, 0.148, 0.8907], ["O", 0.7744, 0.8545, 0.5921], ["O", 0.6817, 0.996, 0.1868], ["O", 0.8119, 0.5689, 0.6866], ["O", 0.787, 0.7749, 0.7969], ["Ta", 0.3768, 0.2892, 0.8651], ["O", 0.7646, 0.8364, 0.0238], ["Ta", 0.89, 0.5561, 0.1044], ["Ta", 0.6313, 0.1493, 0.8154], ["O", 0.6127, 0.8341, 0.3727], ["O", 0.4924, 0.6679, 0.2346], ["Ta", 0.3123, 0.5015, 0.0078], ["O", 0.1022, 0.2084, 0.604], ["O", 0.47, 0.9204, 0.5707], ["Ta", 0.4266, 0.5342, 0.2836], ["O", 0.3632, 0.8538, 0.368], ["O", 0.5695, 0.4632, 0.2294], ["O", 0.8154, 0.4839, 0.2377], ["O", 0.3374, 0.2577, 0.7135], ["O", 0.469, 0.0291, 0.2903], ["O", 0.1696, 0.011, 0.0367], ["O", 0.9798, 0.8494, 0.0912], ["Ta", 0.4067, 0.9533, 0.7077], ["O", 0.5609, 0.2237, 0.2064], ["Ta", 0.2356, 0.7485, 0.3843], ["O", 0.3742, 0.3537, 0.2823], ["O", 0.4765, 0.0644, 0.8022], ["O", 0.1158, 0.0251, 0.7698], ["O", 0.0644, 0.741, 0.391], ["O", 0.3452, 0.6557, 0.9582], ["O", 0.9134, 0.9423, 0.8566], ["O", 0.1133, 0.0034, 0.489], ["O", 0.508, 0.8369, 0.0686], ["O", 0.2988, 0.6076, 0.3749], ["O", 0.0018, 0.1936, 0.4045], ["Ta", 0.1932, 0.1752, 0.7235], ["Ta", 0.5164, 0.9409, 0.4148], ["Pr", 0.8812, 0.7402, 0.4855], ["O", 0.7506, 0.2647, 0.7893], ["O", 0.6631, 0.1217, 0.9731], ["O", 0.0845, 0.8108, 0.9032], ["O", 0.3106, 0.5267, 0.1614], ["O", 0.2837, 0.0478, 0.6406], ["O", 0.0633, 0.9638, 0.2767], ["O", 0.4855, 0.2285, 0.4355], ["Ta", 0.2058, 0.173, 0.063], ["Ta", 0.1841, 0.9286, 0.8921], ["O", 0.7198, 0.6003, 0.0834], ["O", 0.9072, 0.0748, 0.6411], ["Ta", 0.1452, 0.9195, 0.6151], ["O", 0.0695, 0.2392, 0.0052], ["Ta", 0.6907, 0.6452, 0.7686], ["O", 0.3, 0.3194, 0.0189], ["O", 0.9291, 0.4197, 0.8322], ["O", 0.2601, 0.8721, 0.7495], ["O", 0.8672, 0.7943, 0.2954], ["O", 0.7829, 0.2322, 0.2077]]}, "run_times": ["r²SCAN and HSE06 on the channel's crystal in our DFT code (4 atoms): 11 s on 16 vCPUs (Intel Xeon).", "melt, quench and vibrations of the glass with PET-MAD, 6 runs (102 atoms): 1,433 to 1,548 s each on 4 vCPUs (AMD EPYC).", "r²SCAN relaxation of the glass in our DFT code, 6 runs (102 atoms): 159 to 474 s each on 16 vCPUs (AMD EPYC, Intel Xeon).", "levels of the glass in our DFT code, once with HSE06 and twice with dielectric-dependent PBE0, 6 runs (102 atoms): 271 to 498 s each on 16 vCPUs (AMD EPYC).", "melt and quench of the insulator on the channel with PET-MAD, 10 runs (279 atoms): 609 to 1,985 s each on 16 vCPUs (AMD EPYC, Intel Xeon).", "r²SCAN relaxation of the stack in our DFT code, 10 runs (369 atoms): 540 to 1,091 s each on 16 vCPUs (AMD EPYC, Intel Xeon)."]}